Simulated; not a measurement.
{"formula": "LaFe2Co2B", "space_group": "Cmm2", "property": "relaxed structure and formation energy", "method": {"name": "r²SCAN", "program": "dft", "known_error": "On magnetic metals in our tests, it missed measured formation enthalpies by 0.08 eV per atom and volumes by 2% on average. Its competing phases and elements may have used any of our builds. Put on one zero, their energies agreed within 0.13 meV per atom in nine of ten, but about one magnetic run in fifty ended in another state."}, "notes": ["A learned potential took the relaxation's first steps, and DFT finished it. No distortion of lower symmetry was looked for, except any that an order of spins or orbitals brings, so the crystal may be unstable against one.", "The hull is built from a list of measured and predicted phases of these elements, in the same method. Most of those were relaxed by a learned potential and then loosely by DFT, which in a few left the potential's cell as it was.", "In our tests the cohesive energies of 22 transition metals missed by 0.4 eV per atom on average, and a compound carries its elements' errors in proportion.", "The states at the Fermi level are averaged over about 0.1 eV.", "A label such as La1 counts that element's sites, in the structure's order.", "Our list of phases has no other structure of this formula, so none was compared.", "r²SCAN puts the magnetic metals Cr, Fe and Co too low in energy beside many of their compounds, so one that has been made can seem unstable, most of all where that element is among its competing phases. In our tests, the formation energies of CoSb, Co₂P, Zr₂Co, HfCo₂, FeGe, FeSi and Cr₃Si lay about 0.1 to 0.2 eV per atom above measured ones, but those of Pt's alloys with Cr or Fe (CrPt₃, FePt, FePt₃ and Fe₃Pt) lay about as far below.", "r²SCAN can give a metal moments that are too large, or that the real one lacks, and can choose the wrong order."], "values": {"formation_energy_eV_per_atom": -0.102, "energy_above_hull_meV_per_atom": 175, "cohesive_energy_eV_per_atom": 4.92, "band_gap_eV": 0.0, "states_at_fermi_level_per_eV_per_atom": 0.46, "unenhanced_sommerfeld_coefficient_mJ_per_K2_per_mol_of_atoms": 1.08, "density_g_per_cm3": 7.7, "volume_Å3_per_atom": 13.63, "magnetic_order": "antiferromagnetic", "kind_of_order_is_decided_in_this_method": true, "net_moment_μB_per_formula_unit": 0.0, "dimensions_of_bonding": 3, "is_polar": true, "nearest_neighbours_Å": {"Co–B": 2.07, "Fe–B": 2.13, "Fe–Co": 2.42, "La–Co": 2.93, "La–Fe": 3.01}, "neighbours": {"La1": "10 Fe (2 at 3.01, 4 at 3.03 and 4 at 3.28 Å), 8 Co (4 at 3.28, 2 at 3.30 and 2 at 3.32 Å) and 2 La at 3.36 and 3.54 Å", "La2": "8 Co (4 at 2.93, 2 at 2.99 and 2 at 3.06 Å), 6 B (2 at 2.99 and 4 at 3.03 Å), 4 Fe at 3.02 Å and 2 La at 3.36 and 3.54 Å", "Fe1": "2 B at 2.13 Å (91° apart), 4 Fe (2 at 2.56 and 2 at 2.65 Å), 3 Co (2 at 2.60 and 1 at 2.90 Å) and 4 La (2 at 3.02 and 2 at 3.28 Å)", "Fe2": "4 Co (1 at 2.42, 2 at 2.48 and 1 at 2.53 Å), 5 Fe (2 at 2.56, 1 at 2.94 and 2 at 3.06 Å) and 3 La (1 at 3.01 and 2 at 3.03 Å)", "Co1 and Co3": "2 B at 2.07 to 2.08 Å (92 to 94° apart), 2 Fe at 2.42 to 2.48 Å, 4 Co at 2.60 to 2.65 Å and 4 La at 2.93 to 3.30 Å [more Fe from 2.90 Å]", "Co2": "2 B at 2.10 Å (90° apart), 6 Fe (2 at 2.53 and 4 at 2.60 Å), 1 Co at 2.92 Å and 4 La (2 at 3.06 and 2 at 3.32 Å)", "B": "4 Co (1 at 2.07, 2 at 2.08 and 1 at 2.10 Å), 2 Fe at 2.13 Å and 3 La (1 at 2.99 and 2 at 3.03 Å) [BCo₄Fe₂La₃ tricapped trigonal prism]"}, "lowest_mixture_of_other_formulas": [{"formula": "Fe9Co7", "space_group": "Pm-3m", "share_of_atoms": 0.593, "formation_energy_eV_per_atom": -0.205, "structure_is_from": "the Materials Project"}, {"formula": "LaCoB", "space_group": "P4/nmm", "share_of_atoms": 0.222, "formation_energy_eV_per_atom": -0.372, "structure_is_from": "OQMD"}, {"formula": "LaB4", "space_group": "P4/mbm", "share_of_atoms": 0.116, "formation_energy_eV_per_atom": -0.623, "structure_is_from": "the Materials Project"}, {"formula": "La", "share_of_atoms": 0.069}], "energy_above_that_mixture_meV_per_atom": 175}, "structure": {"cell": {"a": 5.292, "b": 8.953, "c": 6.903}, "sites": [["La", "2a", 0, 0, 0], ["La", "2a", 0, 0, 0.4867], ["Fe", "4c", 0.25, 0.25, 0.7097], ["Fe", "4e", 0, 0.3356, 1.0073], ["Co", "2b", 0, 0.5, 0.2861], ["Co", "2b", 0, 0.5, 0.7097], ["Co", "4c", 0.25, 0.25, 0.2898], ["B", "4e", 0, 0.3342, 0.4942]], "relaxed_in": "r²SCAN", "before_relaxation": {"source": "a guess, made by putting other elements into another crystal's structure, and relaxing or resizing it with learned potentials", "space_group": "Cmm2", "cell": {"a": 5.152, "b": 9, "c": 6.889}, "sites": [["La", "2a", 0, 0, 0], ["La", "2a", 0, 0, 0.4804], ["Fe", "4c", 0.25, 0.25, 0.7026], ["Fe", "4e", 0, 0.3336, 0.9989], ["Co", "2b", 0, 0.5, 0.2836], ["Co", "2b", 0, 0.5, 0.7011], ["Co", "4c", 0.25, 0.25, 0.2843], ["B", "4e", 0, 0.3354, 0.4863]]}}, "notes_on_the_results": {"notes": ["The formation energy is relative to double hcp La, ferromagnetic bcc Fe, ferromagnetic fcc Co (lower in r²SCAN than its usual form) and α-rhombohedral B.", "The relaxed crystal is itself among the listed phases, one built by analogy with a form of DyFe₂Co₂B."]}, "run_times": {"relaxation_and_ground_state": ["The learned potential PET-OMat, first guess at the structure, which DFT may not use (12 atoms): 8 s on 4 vCPUs (AMD EPYC).", "r²SCAN single point, 33 runs (12 atoms): from 12 s (245 k-points, light settings) to 2.4 min (245 k-points, spin-polarised, light settings) on 4 vCPUs, summing to 36 min.", "r²SCAN single point, 31 runs (spin-polarised): from 20 s to 96 s (both of those: 24 atoms, 120 k-points, light settings) on 16 vCPUs, summing to 25 min.", "r²SCAN relaxation, 5 runs (spin-polarised): from 23 s (12 atoms, 240 k-points, 7 steps) to 2.1 min (24 atoms, 147 k-points, 8 steps) on 16 vCPUs, summing to 6.0 min.", "r²SCAN single point, 3 runs (12 atoms, 245 k-points, spin-polarised, light settings): 84 s to 2.2 min each on 16 vCPUs (AMD EPYC), summing to 5.6 min.", "r²SCAN single point (12 atoms, 180 k-points, spin-polarised, light settings): 2.2 min on 4 vCPUs (Intel Xeon).", "r²SCAN single point, with its SCF unconverged (12 atoms, 245 k-points, spin-polarised, light settings): 10 min on 4 vCPUs (Intel Xeon).", "r²SCAN single point with band energies (24 atoms, 300 k-points, bands at 136 k-points, spin-polarised): 6.6 min on 16 vCPUs (Intel Xeon).", "Together these used 15 vCPU-hours."]}}